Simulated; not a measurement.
{"formula": "K2PdSe10", "space_group": "Pbam", "property": "relaxed structure and ground state", "method": {"name": "rev-vdW-DF2", "program": "VASP 6.6.1", "in_general": "The crystal is relaxed with density functional theory in VASP, a plane-wave PAW code, using rev-vdW-DF2, a nonlocal van der Waals functional, with spin. DFT starts from a learned potential's guess (PET-MAD or PET-OMat) where that lies near the starting structure, and from the starting structure too where the guess goes far. A few collinear magnetic orders are tried wherever a moment survives, and the relaxation keeps the starting symmetry unless such an order lowers it. All this is at 0 K, for perfectly ordered crystals, without zero-point energy, spin–orbit coupling or a Hubbard U. VASP gives the energies, forces and stresses, and our own optimiser moves the atoms and the cell, with the stress corrected for the finite cutoff."}, "values": {"volume_Å3_per_atom": 28.74, "density_g_per_cm3": 4.33, "formation_energy_eV_per_atom": -0.373, "band_gap_eV": 0.58, "least_direct_gap_eV": 0.58, "magnetic_order": "none"}, "structure": {"cell": {"a": 8.265, "b": 16.38, "c": 11.04}, "sites": [["K", "4g", 0.2225, 0.1236, 0], ["K", "4h", 0.2379, 0.3873, 0.5], ["Pd", "4e", 0, 0, 0.2518], ["Se", "4g", 0.1453, 0.4123, 0], ["Se", "4h", 0.169, 0.177, 0.5], ["Se", "8i", 0.0308, 0.8515, 0.235], ["Se", "8i", 0.152, 0.6534, 0.3312], ["Se", "8i", 0.1974, 0.3226, 0.1674], ["Se", "8i", 0.2043, 0.5151, 0.2674]], "relaxed_in": "rev-vdW-DF2", "starting_structure": "a measured one from the Crystallography Open Database", "before_relaxation": {"space_group": "Pbam", "cell": {"a": 8.293, "b": 16.432, "c": 10.987}, "sites": [["K", "4g", 0.2224, 0.1256, 0], ["K", "4h", 0.2329, 0.3881, 0.5], ["Pd", "4e", 0, 0, 0.2515], ["Se", "4g", 0.1464, 0.4106, 0], ["Se", "4h", 0.1729, 0.1763, 0.5], ["Se", "8i", 0.0353, 0.8535, 0.2322], ["Se", "8i", 0.1555, 0.6524, 0.3329], ["Se", "8i", 0.1992, 0.3249, 0.1666], ["Se", "8i", 0.2083, 0.5175, 0.2692]]}}, "measured": ["The calculation began from the structure of COD 8107492 (Kim, Zeitschrift für Kristallographie - New Crystal Structures, 2023, doi:10.1515/ncrs-2023-0081)."], "notes_on_the_results": {"notes": ["Relaxed K₂PdSe₁₀: space group Pbam, 52 atoms in the primitive cell, 28.74 Å³ per atom, 4.33 g/cm³", "Neighbours: K1 and K2 have 10 Se at 3.32 to 3.84 Å [2 more Se at 4.36 to 4.43 Å]. Pd has 4 Se (2 at 2.45 and 2 at 2.46 Å) [PdSe₄ square]. Se1, Se2, Se4 and Se5 have 2 Se at 2.40 to 2.41 Å (101 to 107° apart) and 2 K at 3.49 to 3.84 Å. Se3 and Se6 have 1 Se at 2.41 Å, 1 Pd at 2.45 to 2.46 Å (Se–Se–Pd 107 to 108°) and 2 K at 3.32 to 3.54 Å. The shortest K–Pd distance is 3.90 Å.", "DFT ends in this structure both from the starting structure and from a learned potential's guess.", "Formation energy: −0.373 eV per atom, from bcc K (space group Im-3m), fcc Pd (space group Fm-3m, ferromagnetic in rev-vdW-DF2, unlike the real metal) and trigonal Se (space group P3_121).", "Magnetism: no moments survive from a start with parallel spins.", "Band gap (rev-vdW-DF2): 0.58 eV, direct, at Γ."]}, "run_times": {"this_calculation": ["The learned potential PET-MAD, first guess at the structure, which DFT may not use (52 atoms): 24 s on 4 vCPUs (AMD EPYC).", "VASP, rev-vdW-DF2 single point, 5 runs (52 atoms): from 7.6 min (4 k-points, spin-polarised, light settings) to 18 min (32 k-points) on 32 vCPUs (AMD EPYC), summing to 58 min.", "The learned potential PET-OMat, finite-difference Hessian to precondition DFT's relaxation, 2 runs (52 atoms): 18 to 20 s each on 4 vCPUs (AMD EPYC).", "VASP, rev-vdW-DF2 relaxation, 2 runs (52 atoms): 14 min (4 k-points, 4 steps) and 35 min (8 k-points, 5 steps) on 32 vCPUs (AMD EPYC).", "VASP, rev-vdW-DF2 single point with band energies (52 atoms, 16 k-points, bands at 40 k-points): 31 min on 32 vCPUs (AMD EPYC).", "Together these used 74 vCPU-hours."]}}